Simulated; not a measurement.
{"formula": "Cr2B3", "space_group": "Cmcm", "property": "vacancy", "of": {"defect": "Cr vacancy", "charge": 0}, "method": {"name": "r²SCAN supercell, relaxed in a fixed cell", "program": "dft", "known_error": "In 25 pure metals the vacancy's energy was 0.3 eV from the measured one on average and up to 1.1 eV off; no alloy or metallic compound was checked, and of magnetic compounds only two oxides, whose O vacancies were 0.3 and 0.9 eV too high."}, "notes": ["An element's sites are numbered in the order in which the structure lists them.", "The remaining notes are on the crystal's structure and ground state.", "r²SCAN puts the magnetic metals Cr, Fe and Co too low in energy beside many of their compounds, so one that has been made can seem unstable, most of all where that element is among its competing phases.", "r²SCAN can give a metal moments that are too large, or that the real one lacks, and can choose the wrong order."], "caution": "The crystal's structure or ground state is in some doubt; see the notes after the results.", "structure": {"cell": {"a": 3.012, "b": 18.014, "c": 2.935}, "sites": [["Cr", "4c", 0, 0.0731, 0.25], ["Cr", "4c", 0, 0.7964, 0.25], ["B", "4c", 0, 0.3813, 0.25], ["B", "4c", 0, 0.4762, 0.25], ["B", "4c", 0, 0.6722, 0.25]], "relaxed_in": "r²SCAN", "starting_structure": "a measured one from the Crystallography Open Database"}, "values": {"formation_energy_with_its_atom_put_in_its_element_eV": null, "element_as": null, "change_of_net_moment_muB": null}, "ground_state": {"method": "r²SCAN", "program": "dft", "energy_above_hull_meV_per_atom": 12, "magnetic_order": "antiferromagnetic"}, "notes_on_the_results": {"notes": ["Its energy isn't settled. It changes the moments of atoms over 5.0 Å away by up to 0.6 μB, so the supercell has left the crystal's magnetic state. In a supercell of 80 atoms that repeats every 8.4 Å, the calculation gave 1.58 eV for the vacancy on Cr1, against antiferromagnetic bcc Cr (space group Im-3m). The vacancy is set against the supercell relaxed without it, which lies 0.03 eV under the undistorted crystal. The cell's net moment changed by 2.70 μB. A lone vacancy's energy in this crystal may be very different, so nothing here counts as a value. A learned potential (PET-OMat) gave DFT its first guess.", "The remaining notes are on the crystal's structure and ground state.", "In its magnetic order, a distortion strains the crystal by up to 0.2% and shifts atoms by up to 0.01 Å, which is averaged out in the structure that is given."]}, "run_times": {"this_property": ["The learned potential PET-OMat, relaxations of a supercell with a vacancy (79 atoms, 2 defect positions): 37 s on 16 vCPUs (AMD EPYC).", "r²SCAN relaxation in a fixed cell, 3 runs (36 k-points, spin-polarised): from 5.3 min (79 atoms, 5 steps) to 15 min (79 atoms, 12 steps) on 16 vCPUs (AMD EPYC), summing to 26 min.", "r²SCAN single point, 4 runs (spin-polarised): from 11 s (20 atoms, 144 k-points) to 5.3 min (79 atoms, 36 k-points) on 16 vCPUs (AMD EPYC), summing to 11 min.", "r²SCAN single point, 2 runs (245 k-points, spin-polarised): 9.6 min (80 atoms) and 9.7 min (79 atoms) on 32 vCPUs (AMD EPYC).", "Together these used 20 vCPU-hours.", "Its runs, timed or not, include those on the perfect crystal, but not any shared ones behind its element's energy."]}}